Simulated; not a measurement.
{"formula": "CaIrF6", "space_group": "R-3", "property": "magnetic ground state among collinear orders", "method": {"name": "r²SCAN", "program": "The DFT code, and the DFT code for spin–orbit coupling, in r²SCAN's locally collinear form", "known_error": "On insulators without a U in our tests, it told rightly whether a magnet has a net moment or is an antiferromagnet in 124 of 135, missed measured ordered moments by 0.4 μB on average, and gave an order to 9 of 22 that really have none. Its competing phases and elements may have used any of our builds. Put on one zero, their energies agreed within 0.13 meV per atom in nine of ten, but about one magnetic run in fifty ended in another state."}, "notes": ["The moments are spins alone, and a site's is that within a sphere whose radius is about 0.4 of its atom's shortest bond. That holds only a third to three quarters of a 4d or 5d ion's spin.", "The values with spin–orbit coupling rest on a further run, with no atom moved and the spins started along c. All the others leave it out.", "The magnetic orders were compared without spin–orbit coupling, which is strong on Ir, and can change which is lowest."], "caution": "Some of these results are doubtful; see the notes after them.", "structure": {"cell": {"a": 5.291, "c": 14.807}, "sites": [["Ca", "3a", 0, 0, 0], ["Ir", "3b", 0, 0, 0.5], ["F", "18f", -0.042, 0.3238, 0.9107]], "relaxed_in": "r²SCAN", "starting_structure": "a calculated one from the Open Quantum Materials Database"}, "values": {"magnetic_order": "ferromagnetic", "kind_of_order_is_decided_in_this_method": false, "net_moment_μB_per_formula_unit": 1.0, "magnetisation_T": 0.097, "site_moments_μB": {"Ir": 0.52, "F": 0.04}, "with_spin_orbit": {"sizes_of_spin_moments_μB": {"Ir": 0.09}, "net_spin_moment_μB_per_formula_unit": 0.17}, "without_it_on_the_same_k_points": {"sizes_of_spin_moments_μB": {"Ir": 0.53}, "net_spin_moment_μB_per_formula_unit": 1.0}, "list_of_orders": [{"order": "parallel spins", "energy_meV_per_magnetic_atom": 0}, {"order": "spins opposed in 2/3 of the Ir–Ir pairs at 5.29 Å and 1/3 at 5.80 Å", "energy_meV_per_magnetic_atom": 0.1}, {"order": "spins opposed in 2/3 of the Ir–Ir pairs at 5.29 Å and 2/3 at 5.80 Å", "energy_meV_per_magnetic_atom": 0.2}, {"order": "spins opposed in none of the Ir–Ir pairs at 5.29 Å and all at 5.80 Å", "energy_meV_per_magnetic_atom": 0.3}]}, "ground_state": {"method": "r²SCAN", "program": "The DFT code, and the DFT code for spin–orbit coupling, in r²SCAN's locally collinear form", "energy_above_hull_meV_per_atom": 0}, "notes_on_the_results": {"notes": ["By their coarse meshes of k-points, the list's energies can be several meV off.", "The lowest orders that were compared lie within 1 meV per magnetic atom of each other, so in this method the crystal would order only below about 10 K, if at all, unless other pairs of spins couple more strongly.", "The magnetic order is undecided, since the lowest states are too close to rank with confidence. One of them has opposed spins and no net moment, and the values are for another.", "This is the lowest state found from five collinear starts. The list's distances and energies, per Ir, are from rougher runs with fewer k-points, on the structure relaxed from parallel spins. With the full k-points, and relaxed only where that promised a gain, the best other state lies 0.1 meV per Ir higher. The gap depends on the order: in r²SCAN and on the same k-points, another state, with opposed spins and no net moment, has a gap that is 0.09 eV wider. The list leaves out the state without moments, which lies at +314.", "Without a U, the gap in r²SCAN of a compound with moments on an open d shell can be several times too narrow.", "The two runs' gaps are 0.73 eV with the coupling and 0.49 eV without it, and the gap that is given adds that change to the ground state's own.", "With spin–orbit coupling, Ir's spin density can point many ways within each atom, and r²SCAN has no unique form for that. The run with it takes the locally collinear form, which follows the spin's direction at each point. The gap and Ir's spin can depend strongly on that choice, and on the code. The projected form, which is the DFT code's default and takes only the spin along one axis, tends to give narrower gaps, and the multicollinear form wider ones. None is known to be the most accurate.", "The integral of the spin density's size, whatever its direction, is 1.08 μB per formula unit with the coupling and 1.08 without it."]}}